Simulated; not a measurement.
{"fragment": "Co(CH3CH(CH3)NCHCNCH(CH3)CH3)", "formula": "CoC8H15N2", "face": "CoSi(100)", "about": "Part of a network of reactions for the thermal atomic layer deposition of CoSi on itself. The slab was cut from the crystal at rev-vdW-DF2's lattice (a = 4.419 Å), and is 7.5 Å thick, with its lowest 50% of atoms held and Co and Si outermost. In rev-vdW-DF2 it had the lowest surface energy, by only 1 to 3%, of 29 endings of 6 low-index faces that aren't polar, each in its smallest cell, at chemical potentials midway between those of the film's equilibria with its two neighbouring solids. In rev-vdW-DF2's tests of this slab with Cl, CO and an adatom, a finer k-mesh than the energies' moved an energy of adsorption by up to 0.008 eV (0.5%), a wider cell (where the site was the same) by 0.005 eV (0.3%), and more held layers by 0.01 eV (0.7%), where the percentages are of those energies' mean size. The clean slab has no moment in rev-vdW-DF2, but r²SCAN+rVV10 has a magnetic state that is 20 meV an atom lower, which isn't used.", "method": "Plane-wave PAW DFT. rev-vdW-DF2 made the structures and vibrations, from starts that learned potentials proposed, and r²SCAN+rVV10, optB88-vdW and RPBE are single points on those structures. optB88-vdW is close kin to rev-vdW-DF2, so their agreement shows little, and RPBE has no dispersion, so it binds large fragments too weakly. A star marks what is adsorbed. Each fragment is alone in its cell on a clean face, where a film that grows is crowded and rough. Energies are electronic, with no zero-point energy unless they say so. The slab is Co64Si64, with its lowest 64 atoms held, in a cell of 1.56 nm² by 25 Å, with a dipole correction. Its k-mesh is 2×2 shifted for structures and 2×2 shifted for energies, which are extrapolated from a Gaussian smearing of 0.2 eV. Each energy had a search for lower electronic states. rev-vdW-DF2's also tested for a magnet, and the other methods have spin only where it found one. Free molecules and solids were relaxed in rev-vdW-DF2 too, in cells and meshes of their own, and each method has one cutoff for them and the slab. Atoms count as bonded within 1.22 times the sum of their covalent radii plus 0.1 Å, and hollows of different stacking aren't told apart. Wavenumbers are with the slab held still, so by the reduced mass the stretch of a bond to one of its atoms is too low, by up to about half where that atom is much the lighter.", "search": "The learned potential PET-MAD relaxed 112 starts, which were made by docking it at random sites. It then tried 96 changes to the lowest. Another learned potential relaxed 144 more starts. DFT relaxed 5 of the proposed structures. Its state came from none of those searches' starts, but from a second search or a saddle's descent.", "known_errors": ["Against 9 binding energies of H, O and small molecules on Ru, Rh and Ir, derived from measurements, the mean absolute error was 0.33 eV (29% of the mean size) in rev-vdW-DF2, 0.49 (43%) in r²SCAN+rVV10, 0.33 (29%) in optB88-vdW and 0.29 (25%) in RPBE. In rev-vdW-DF2, all of them were too strong. RPBE's error is mostly that of NH₃ and two alkanes, which it binds too weakly or not at all. In rev-vdW-DF2, 7 differences between them of over 0.2 eV (0.61 on average) were 25% off, and 100% had the right sign. So rev-vdW-DF2 missed our pass mark (0.2 eV and 25%, with differences under 50% off and 85% right in sign). Trends between faces are barely tested. No measured case had a halogen, a precursor or a large ligand, or was on Mo or a compound.", "In all 26 whole reactions that were checked against tabulated enthalpies (of metal halides, carbonyls and RuO₄), all four methods put the way from the gaseous precursor to the film too far uphill, by a mean 1.6 to 1.9 eV a molecule (47% to 57% of the mean size). Their spread doesn't show this error, and how it's shared among the steps is unknown.", "A random 75 early fragments were searched again, about three times as hard and from another seed. In rev-vdW-DF2 that found a state over 0.1 eV lower (3% of a mean formation energy) in 6 of them, by at most 0.8 eV. The larger ones among them had had about 50 to 65 starts on PET-MAD, where later ones have 112."], "first_starts_that_became_something_else_on_PET-MAD": {"CoH(CH3CH(CH3)NCCNCH(CH3)CH3)*": 1, "Co(CH3CH(CH3)NCCNCH(CH3)CH3)* + H*": 1}, "formation_energy_eV": {"reaction": "Co(solid) + 8 CH4(g) + 2 NH3(g) → Co(CH3CH(CH3)NCHCNCH(CH3)CH3)* + 11.5 H2(g)", "rev-vdW-DF2": 6.02, "r²SCAN+rVV10": 7.0, "optB88-vdW": 5.96, "RPBE": 9.57, "range": "3.61 eV, 51% of their mean size (1.04 eV without RPBE)", "signs": "agree"}, "in_rev-vdW-DF2": {"bonded": "Co to 3 Co and 2 Si; N to 1 Co and 1 Si (×2); C to 2 Co", "bonds_to_the_slab_Å": {"Co1–Si(s)": [2.16, 2.22], "Co1–Co(s)": [2.49, 2.51, 2.53], "N12–Si(s)": [1.87], "N12–Co(s)": [2.01], "C13–Co(s)": [1.97, 2.08], "N16–Si(s)": [1.82], "N16–Co(s)": [2.09]}, "own_bonds_Å": {"C2–C6": 1.52, "C6–C8": 1.53, "C6–N12": 1.49, "N12–C13": 1.41, "Co1–C14": 1.99, "C13–C14": 1.46, "C14–N16": 1.44, "N16–C17": 1.5, "C17–C19": 1.53, "C17–C23": 1.53}, "bader_charge_e": -1.79, "bader_charges_e": {"Co1": -0.16, "C2": 0.01, "C6": 0.33, "C8": 0.02, "N12": -1.32, "C13": 0.06, "C14": 0.17, "N16": -1.32, "C17": 0.32, "C19": 0.02, "C23": 0.02}, "work_function_eV": {"clean": 4.79, "with_it": 3.9}, "d_band_centre_of_the_bonded_atoms_when_clean_eV": -1.2, "moment_of_the_cell_μB": 0.18, "largest_move_of_a_slab_atom_Å": 0.3, "wavenumbers_cm-1": "70 73 90 92 102 122 169 199 212 217 221 228 230 237 249 260 264 341 389 397 407 431 480 490 540 567 598 655 745 815 834 887 903 907 924 934 949 1014 1070 1109 1114 1121 1131 1147 1155 1195 1285 1301 1309 1328 1345 1348 1350 1367 1370 1424 1427 1430 1431 1441 1442 1447 1452 2918 2919 2929 2934 2938 2941 2994 2997 3003 3006 3007 3010 3013 3014 3020", "poses_and_their_eV_above_it_on_the_structures_mesh": [["Co to 3 Co and 2 Si; N to 1 Co and 1 Si (×2); C to 2 Co", 0.0], ["Co to 3 Co and 2 Si; N to 1 Si; C to 1 Co", 0.37], ["Co to 2 Co and 2 Si; N to 1 Si; C to 1 Co and 1 Si", 0.45]], "structure_Å": "Co1 0.00 0.00 1.05; C2 -1.86 -4.18 2.89; H3 -2.65 -3.61 2.38; H4 -2.16 -4.30 3.95; H5 -1.80 -5.17 2.43; C6 -0.53 -3.45 2.82; H7 -0.65 -2.44 3.24; C8 0.57 -4.21 3.57; H9 1.55 -3.72 3.46; H10 0.32 -4.29 4.64; H11 0.67 -5.24 3.17; N12 -0.10 -3.27 1.40; C13 0.87 -2.33 1.02; C14 1.32 -1.24 1.88; H15 1.16 -1.33 2.96; N16 2.57 -0.63 1.52; C17 3.44 -0.13 2.63; H18 4.35 0.23 2.12; C19 3.84 -1.28 3.57; H20 2.99 -1.63 4.18; H21 4.23 -2.13 2.99; H22 4.62 -0.93 4.26; C23 2.81 1.04 3.37; H24 3.50 1.41 4.15; H25 1.86 0.76 3.86; H26 2.59 1.87 2.68; Co(s) -1.55 0.28 -0.90; Si(s) 0.62 -0.60 -0.93; Si(s) 0.05 2.01 0.12; Co(s) 2.18 0.86 0.10; Co(s) -0.94 -2.07 0.03; Si(s) 0.17 -4.52 0.04; Co(s) 1.66 -2.80 -0.73; Si(s) 3.36 -1.32 0.03"}, "notes_on_the_results": {"doubts": ["It has a moment, but r²SCAN+rVV10 would make the whole slab a magnet. So that method ran without spin, and its energy includes rev-vdW-DF2's change with spin, of -0.00 eV."]}, "run_times": ["a search for a fragment's poses with the learned potential PET-MAD (154 atoms): 1,245 s on 16 vCPUs (AMD EPYC).", "relaxations with a learned potential, and not DFT (154 atoms): 34 s on one shared H100.", "rev-vdW-DF2 relaxation of a slab, 6 runs (128 to 154 atoms): 64 to 1,727 s each on 16 vCPUs (AMD EPYC).", "rev-vdW-DF2 single point on a slab, with a search for lower electronic states, 4 runs (128 to 154 atoms): 50 to 3,115 s each on 16 vCPUs (AMD EPYC).", "r²SCAN+rVV10 single point on a slab, with a search for lower electronic states, 2 runs (128 to 154 atoms): 196 to 248 s each on 16 vCPUs (AMD EPYC).", "optB88-vdW single point on a slab, with a search for lower electronic states, 2 runs (128 to 154 atoms): 63 to 1,232 s each on 16 vCPUs (AMD EPYC, Intel Xeon).", "RPBE single point on a slab, with a search for lower electronic states, 2 runs (128 to 154 atoms): 44 to 1,378 s each on 16 vCPUs (AMD EPYC).", "rev-vdW-DF2 force constants of an adsorbate by finite differences in the DFT code, 5 runs (154 atoms): 2,198 to 7,111 s each on 16 vCPUs (AMD EPYC, Intel Xeon)."]}